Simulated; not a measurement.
{"formula": "MgPt3In5", "space_group": "C2/c", "property": "Bader charges", "method": {"name": "r²SCAN, with Bader's analysis of the density", "program": "our DFT code", "known_error": "In our tests on over 100 crystals, our DFT code's and VASP's mean charges of an element differed by 0.01 e in the median, and by about 0.3 e at most, in perchlorates, where our DFT code's match a calculation with all the electrons."}, "notes": ["Sites are numbered by element in the order of the structure's list, and are given only where an element's atoms differ by 0.05 e or more.", "A Bader charge is not an oxidation state: in a salt it's usually smaller, and in an alloy it also counts how the atoms share the space.", "Our own script averages the atoms' charges, and gives any maximum of the density on a bond between two like atoms of a non-metal or metalloid to those atoms.", "Electrons between the atoms, as in an electride, count as an atom's unless the density has a maximum there.", "The values leave out spin–orbit coupling."], "structure": {"cell": {"a": 14.252, "b": 6.388, "c": 9.019, "beta": 108.45}, "sites": [["Mg", "4e", 0, 0.2516, 0.25], ["Pt", "4a", 0, 0, 0], ["Pt", "8f", 0.1671, 0.4995, 0.8335], ["In", "4e", 0, 0.7498, 0.25], ["In", "8f", 0.165, 0.25, 0.5803], ["In", "8f", 0.1649, 0.2516, 0.0845]], "relaxed_in": "r²SCAN", "starting_structure": "a calculated one from the Alexandria database"}, "values": {"mean_charges_e": {"Mg": 1.59, "Pt": -1.56, "In": 0.62}, "charges_of_unlike_sites_e": {"Pt1": -1.66, "Pt2": -1.51}, "mean_basin_volumes_Å3": {"Mg": 6.6, "Pt": 28.5, "In": 20.5}}, "ground_state": {"method": "r²SCAN", "program": "our DFT code", "energy_above_hull_meV_per_atom": 0, "magnetic_order": "none"}, "run_times": {"this_property": ["Our DFT code, r²SCAN single point with Bader charges (18 atoms, 240 k-points): 35 s on 16 vCPUs (AMD EPYC)."]}}